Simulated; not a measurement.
{"formula": "Sc2Ni9Cu", "space_group": "P4/mmm", "property": "plasma frequency and Fermi velocity", "method": {"name": "r²SCAN", "program": "The DFT code and BoltzTraP2 26.3.1", "known_error": "In our tests on 28 metals, its plasma frequencies missed the measured ones by 13% in the median and were mostly too high, most of all in the magnets Fe and FeSn, at 1.7 and 2.6 times the measured."}, "notes": ["BoltzTraP2 interpolated the bands from 355 irreducible k-points. The sums over the Fermi surface are at 300 K, without spin–orbit coupling. The plasma frequency is Drude's, unscreened. All electrons are taken to have one mean free path λ, which isn't calculated. Correlations that make electrons heavier are left out.", "These are the figures of the magnetic order that is given, and can change much with that order.", "The remaining notes are on the crystal's structure and ground state.", "r²SCAN can give a metal moments that are too large, or that the real one lacks, and can choose the wrong order."], "values": {"plasma_frequency_eV": 3.6, "rms_fermi_velocity_1e5_m_per_s": 2.59, "resistivity_times_mean_free_path_1e-16_ohm_m2": 12.8, "lowest_plasma_frequency_eV": 2.52, "highest_plasma_frequency_eV": 4.03, "resistivity_times_mean_free_path_along_best_axis_1e-16_ohm_m2": 10.3, "resistivity_times_mean_free_path_along_worst_axis_1e-16_ohm_m2": 24.4, "spin_polarisation_of_current_percent": 20}, "structure": {"cell": {"a": 3.632, "c": 10.775}, "sites": [["Sc", "2g", 0, 0, 0.3273], ["Ni", "1c", 0.5, 0.5, 0], ["Ni", "2e", 0, 0.5, 0.5], ["Ni", "2h", 0.5, 0.5, 0.3288], ["Ni", "4i", 0, 0.5, 0.1543], ["Cu", "1a", 0, 0, 0]], "relaxed_in": "r²SCAN", "starting_structure": "a calculated one from the Alexandria database"}, "ground_state": {"method": "r²SCAN", "program": "dft", "energy_above_hull_meV_per_atom": 67, "magnetic_order": "ferromagnetic"}, "notes_on_the_results": {"notes": ["The plasma frequency is 4.03 eV in the ab plane and 2.52 along c, with a root mean square of 3.60.", "The resistivity times λ is 10.3 × 10⁻¹⁶ Ω m² in the ab plane and 24.4 along c, with a harmonic mean of 12.8.", "The mean plasma frequency is 2.79 eV for the majority spin and 2.28 eV for the minority spin, which add in squares. In these sums the two spins have 0.12 and 0.76 states per eV and atom, with root-mean-square velocities of 5.44 and 1.76 × 10⁵ m/s. With one relaxation time, the current's spin polarisation is 20%, in favour of the majority spin."]}, "run_times": {"this_property": ["r²SCAN single point with band energies, 5 runs (12 atoms, 588 k-points, spin-polarised): from 15 s (bands at 60 k-points) to 70 s (bands at 320 k-points) on 16 vCPUs, summing to 2.8 min.", "BoltzTraP2, band interpolation and Boltzmann transport, 3 runs (12 atoms): from 10 s (21 bands, 60 irreducible k-points) to 17 s (21 bands, 355 irreducible k-points) on 4 vCPUs (AMD EPYC), summing to 39 s.", "Together these used 48 vCPU-minutes."]}}